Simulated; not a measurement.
{"property": "hyperfine couplings of a paramagnetic defect, as ESR and ENDOR would see them", "host": "Hf₀.₅Zr₀.₅O₂ in hafnia's polar orthorhombic form, with Hf and Zr in alternate (001) planes", "formula": "HfZrO4", "defect": "Al on a site of Zr next to an interstitial H", "symbol": "Al_Zr–H_i", "charge": 1, "spin_S": "1/2", "method": "Every coupling is calculated by DFT, and not measured, in the plane-wave PAW program VASP 6.6.1 (a patched build), with the tensors as in Szász, Hornos, Marsman and Gali (Phys. Rev. B 88, 075202). Each is under its method's name: the screened hybrid HSE06; DD-PBE0, an unscreened hybrid with a share of 1/ε∞ = 0.205 of exact exchange (with ε∞ from r²SCAN in our DFT code); the meta-GGA r²SCAN; or the GGA PBEsol. With less exact exchange a trapped carrier tends to spread further. The cell has 144 sites, on r²SCAN's lattice from our DFT code, with the Γ point alone, a cutoff of 400 eV and the PAW files Al_GW, H, Hf_sv, O and Zr_sv_GW. The starting structure and the spin came from an earlier search over sites, shapes and spins, in r²SCAN and HSE06 in our DFT code. HSE06 relaxed it at that spin, aiming at forces under 0.05 eV/Å. Each method was then made self-consistent at that one structure and spin, from HSE06's orbitals. The contact term includes VASP's perturbative term for the core's polarisation at O, which VASP finds with a GGA's potential in every method. It leaves out the frozen core's polarisation at Al, Hf and Zr. No quadrupole coupling is given for Hf, as the field gradient there depends too much on the PAW file or on spin–orbit coupling. The calculation is scalar-relativistic, with no spin–orbit coupling, and so has no g shift and no orbital term. It has no vibrations either. Nuclear spins, moments and abundances are from EasySpin's table, after Stone (IAEA INDC(NDS)-0658 and 0650).", "lab_check": "For nuclei other than transition-metal guests' own, the method passed its check against 73 measured couplings of 45 centres: HSE06's median error in a coupling's size was 7%, with 65 within 30%. DD-PBE0's was 7%, r²SCAN's 10% and PBEsol's 19%. HSE06's median error in 16 measured quadrupole couplings' sizes was 8%, and 58 of 71 centres had the point group of their source's model. Signs weren't checked, and many of the measured values were read from abstracts or from others' tables. Another 8 measured centres have no finished calculation.", "known_error": "In tests in HSE06 on a few centres, the largest coupling of the atom with the most spin changed by up to 7% in a cell twice as large (5 centres, in SiC, AlN, Si₃N₄ and HfO₂), by up to 3% with a higher cutoff and finer grids (9 centres), and by under 1% when relaxed further (10). In the first two of those tests, weaker couplings changed by up to 11% and 6%. All of those were at the Γ point. For five more centres in smaller cells of InGaZnO₄, In₂O₃ and ZnO, three of them at a mean-value point, the higher cutoff and finer grids changed none by over 4%. In narrower gaps the spin reaches further, and the errors are larger: for Se⁺ in Si, in PBEsol, 512 sites on a mesh changed the nearest Si's coupling by about 20%, and a weaker one by over a factor of two. Each PAW file was tested on a few small radicals or free ions, against all-electron X2C in PySCF in the same functional, with the coupling's operator by our own code. Each isotope below has VASP's error in a for the worst test with s-like spin, and for the worst with pure p or d spin, whose a comes from polarisation alone, where there was such a test. Those errors are percentages of the all-electron HSE06 value, and a positive one lies on the side away from zero. With p or d spin, much of r²SCAN's and PBEsol's difference from HSE06 in a is this error in the core's treatment, so b and the atoms' spins compare the functionals more fairly. The field gradients weren't tested in that way. Quadrupole couplings of B, Zn, Ga, Ge and In may be somewhat off. Searching 61 defects again, with three times the random moves, found a lower state at 7 of their 183 stable charges (4%).", "definitions": "Couplings are for H = S·A·I, with the state's whole spin S, and include the sign of the isotope's magnetic moment. The isotropic part a is the contact term. The axial part b is half of the dipolar principal value of largest size, so an axial tensor has a + 2b along its axis and a − b across it. At g = 2, 28.0 MHz splits a line by 1 mT. Vzz is the electric field gradient's principal value of largest size, and η is |Vxx − Vyy|/|Vzz|. In the methods other than HSE06, b and Vzz are from the principal values whose axes lie nearest to HSE06's. An atom's spin is the net spin, in electrons, of all the space that is nearer to it than to any other atom, so a vacancy's is shared among its neighbours. The parts by angular momentum are those within its PAW sphere, which misses much of a diffuse orbital and can take in some of a neighbour's. Places are in Å from the defect's middle. They and the axes are in the Cartesian frame of the primitive cell below. A small v is a vacancy.", "notes": ["The search met a lower state, at this charge or another, in which the host had rearranged further or another defect had formed. That state wasn't taken as a start.", "The quadrupole coupling of Al may be somewhat too small, through its PAW file.", "A small a of Zr is rough, and wasn't used in finding the point group. The couplings were calculated with VASP's fine grid doubled. "], "structure_in_HSE06": {"in_words": "One Al lies 0.43 Å from a 7-fold site of Zr, with 5 O at 1.85 to 1.97 Å and 1 H at 2.13 Å. One H lies between the sites, with 1 O at 0.98 Å. Those two atoms are 2.13 Å apart.", "atoms_as_element_x_y_z_spin": ["Al -0.69 0.34 0.73 0.00", "H 0.69 -0.34 -0.73 0.00", "O 0.14 -1.05 -0.32 0.02", "O 1.26 1.30 -1.03 0.00", "O -1.13 -0.82 2.11 0.01", "O 0.76 1.18 1.55 0.00", "O -1.78 1.54 1.70 0.00", "O -1.43 1.36 -0.78 0.02", "O 2.95 -0.79 -0.40 0.00", "Hf 2.54 0.25 -2.23 0.00", "O -2.61 -0.84 -0.38 0.62", "O 1.53 -1.43 -2.86 0.00", "Hf -0.21 -2.47 -2.19 0.00", "Zr 2.20 -2.45 0.45 0.00", "O -1.11 -0.81 -2.92 0.00", "O -4.81 -1.43 -0.36 0.34"]}, "spin_on_all_atoms_by_element": {"HSE06": {"Al": 0.0, "H": 0.0, "Hf": -0.01, "O": 1.03, "Zr": -0.03}, "DD-PBE0": {"Al": 0.0, "H": 0.0, "Hf": -0.01, "O": 1.03, "Zr": -0.02}, "r²SCAN": {"Al": 0.0, "H": 0.0, "Hf": -0.01, "O": 1.03, "Zr": -0.02}, "PBEsol": {"Al": 0.0, "H": 0.0, "Hf": -0.01, "O": 1.02, "Zr": -0.01}}, "isotopes": {"²⁷Al": {"I": "5/2", "γ/2π_MHz/T": 11.103, "Q_barn": 0.1466, "natural_abundance_percent": 100.0, "tests_on_radicals": {"with s-like spin": {"all_electron_a_in_HSE06_MHz": 640, "VASP's_error_percent": {"HSE06": -1, "r²SCAN": -5, "PBEsol": 0}}, "with pure p spin": {"all_electron_a_in_HSE06_MHz": -118, "VASP's_error_percent": {"HSE06": 4, "r²SCAN": 11, "PBEsol": -4}}, "VASP's_error_in_b_in_HSE06_percent": 0}}, "¹H": {"I": "1/2", "γ/2π_MHz/T": 42.577, "natural_abundance_percent": 99.9885, "tests_on_radicals": {"with s-like spin": {"all_electron_a_in_HSE06_MHz": 1440, "VASP's_error_percent": {"HSE06": 0, "r²SCAN": 1, "PBEsol": 0}}}}, "¹⁷O": {"I": "5/2", "γ/2π_MHz/T": -5.774, "Q_barn": -0.0256, "natural_abundance_percent": 0.038, "tests_on_radicals": {"with s-like spin": {"all_electron_a_in_HSE06_MHz": -275, "VASP's_error_percent": {"HSE06": 3, "r²SCAN": 15, "PBEsol": 6}}, "with pure p spin": {"all_electron_a_in_HSE06_MHz": -58.8, "VASP's_error_percent": {"HSE06": 5, "r²SCAN": 69, "PBEsol": 19}}, "VASP's_error_in_b_in_HSE06_percent": 2}}, "⁹¹Zr": {"I": "5/2", "γ/2π_MHz/T": -3.975, "Q_barn": -0.176, "natural_abundance_percent": 11.22, "tests_on_radicals": {"with pure d spin": {"all_electron_a_in_HSE06_MHz": 241, "VASP's_error_percent": {"HSE06": 16, "r²SCAN": 58}}, "with s-like spin": {"all_electron_a_in_HSE06_MHz": -255, "VASP's_error_percent": {"HSE06": -12, "r²SCAN": -9, "PBEsol": -10}}, "VASP's_error_in_b_in_HSE06_percent": 0}}, "¹⁷⁷Hf": {"I": "7/2", "γ/2π_MHz/T": 1.728, "Q_barn": 3.37, "natural_abundance_percent": 18.6, "tests_on_radicals": {"with pure d spin": "none", "with s-like spin": {"all_electron_a_in_HSE06_MHz": 511, "VASP's_error_percent": {"HSE06": 10, "r²SCAN": 10, "PBEsol": 12}}, "VASP's_error_in_b_in_HSE06_percent": -7}}}, "about_the_shells": "No symmetry was imposed on the runs. The approximate point group has those of the crystal's operations that keep the nearby atoms within 0.07 Å (0.2 Å in a flexible network, if its bonds match), and the main spins and their couplings within 15%, in HSE06 or on a mesh if one was run. Spins and tensors are averaged over it, since the supercell and its k-point often have less symmetry than the defect. Where they split like nuclei by more than that, the group found is too low. A shell is the nuclei of one element that lie about as far from the defect's middle and whose principal values match within about 5% of the largest, by symmetry or by chance. Its values are their mean, and its place, neighbours and axis are those of one of them. Only the defect's own atoms, those with the most spin and the most strongly coupled are given, and none that lies nearly as close to the defect's image in the next cell. The values are for one frozen structure, whose spin can be gathered on fewer atoms than ESR finds. A real centre that hops or tunnels between like distortions shows their average, and one on another of the host's sites may differ.", "approximate_point_group": "C1", "shells": [{"nucleus": "²⁷Al", "count": 1, "role": "the defect's own", "place_Å": "-0.69 0.34 0.73", "from_the_nearest_atom_with_the_most_spin_Å": 2.52, "neighbours": "5 O at 1.85 to 1.97 Å and 1 H at 2.13 Å", "spin_on_each_atom": {"HSE06": -0.001, "DD-PBE0": 0.0, "r²SCAN": -0.001, "PBEsol": 0.0}, "spin_in_its_sphere_in_HSE06": {"s": -0.001, "p": -0.001}, "isotropic_a_MHz": {"HSE06": -7.28, "DD-PBE0": -7.02, "r²SCAN": -6.72, "PBEsol": -5.08}, "axial_b_MHz": {"HSE06": 0.72, "DD-PBE0": 0.7, "r²SCAN": 0.63, "PBEsol": 0.6}, "principal_values_in_HSE06_MHz": [-8.02, -7.98, -5.84], "axis_of_b_in_HSE06": "0.81 0.46 0.38", "quadrupole_coupling_eQVzz/h_MHz": {"HSE06": 5.4, "DD-PBE0": 5.37, "r²SCAN": 5.13, "PBEsol": 5.26}, "η_in_HSE06": 0.05}, {"nucleus": "¹H", "count": 1, "role": "the defect's own", "place_Å": "0.69 -0.34 -0.73", "from_the_nearest_atom_with_the_most_spin_Å": 3.36, "neighbours": "1 O at 0.98 Å and 1 Hf at 2.46 Å", "spin_on_each_atom": {"HSE06": 0.001, "DD-PBE0": 0.001, "r²SCAN": 0.002, "PBEsol": 0.002}, "isotropic_a_MHz": {"HSE06": 0.25, "DD-PBE0": 0.28, "r²SCAN": -0.04, "PBEsol": 0.08}, "axial_b_MHz": {"HSE06": 1.83, "DD-PBE0": 1.8, "r²SCAN": 1.83, "PBEsol": 1.8}, "principal_values_in_HSE06_MHz": [3.91, -2.82, -0.33], "axis_of_b_in_HSE06": "0.89 0.40 -0.23"}, {"nucleus": "¹⁷O", "count": 1, "role": "the one with the most spin in HSE06", "place_Å": "-2.61 -0.84 -0.38", "neighbours": "1 Zr at 2.04 Å, 1 Hf at 2.11 Å and 1 O at 2.28 Å", "spin_on_each_atom": {"HSE06": 0.619, "DD-PBE0": 0.6, "r²SCAN": 0.564, "PBEsol": 0.49}, "spin_in_its_sphere_in_HSE06": {"s": 0.01, "p": 0.523}, "isotropic_a_MHz": {"HSE06": -44.5, "DD-PBE0": -39.6, "r²SCAN": -74.3, "PBEsol": -23.4}, "core's_part_of_a_in_HSE06_MHz": 84.2, "axial_b_MHz": {"HSE06": -97.8, "DD-PBE0": -94.9, "r²SCAN": -89.7, "PBEsol": -75.6}, "principal_values_in_HSE06_MHz": [-240, 54.1, 52.5], "axis_of_b_in_HSE06": "1.00 0.02 -0.01", "quadrupole_coupling_eQVzz/h_MHz": {"HSE06": -10.5, "DD-PBE0": -10.2, "r²SCAN": -9.32, "PBEsol": -7.74}, "η_in_HSE06": 0.28}, {"nucleus": "¹⁷O", "count": 1, "place_Å": "-4.81 -1.43 -0.36", "from_the_nearest_atom_with_the_most_spin_Å": 2.28, "neighbours": "2 Zr at 2.09 to 2.21 Å, 1 Hf at 2.19 Å and 1 O at 2.28 Å", "spin_on_each_atom": {"HSE06": 0.335, "DD-PBE0": 0.342, "r²SCAN": 0.341, "PBEsol": 0.337}, "spin_in_its_sphere_in_HSE06": {"s": 0.009, "p": 0.29}, "isotropic_a_MHz": {"HSE06": -55.3, "DD-PBE0": -51.4, "r²SCAN": -68.1, "PBEsol": -36.5}, "core's_part_of_a_in_HSE06_MHz": 47.3, "axial_b_MHz": {"HSE06": -55.0, "DD-PBE0": -55.8, "r²SCAN": -55.3, "PBEsol": -52.3}, "principal_values_in_HSE06_MHz": [-165, -0.91, 0.24], "axis_of_b_in_HSE06": "0.90 0.41 -0.16", "quadrupole_coupling_eQVzz/h_MHz": {"HSE06": -4.49, "DD-PBE0": -4.62, "r²SCAN": -4.52, "PBEsol": -4.35}, "η_in_HSE06": 0.17}, {"nucleus": "⁹¹Zr", "count": 1, "place_Å": "-3.15 -2.61 0.47", "from_the_nearest_atom_with_the_most_spin_Å": 2.04, "neighbours": "7 O at 2.04 to 2.25 Å", "spin_on_each_atom": {"HSE06": -0.019, "DD-PBE0": -0.018, "r²SCAN": -0.017, "PBEsol": -0.012}, "spin_in_its_sphere_in_HSE06": {"s": -0.004, "p": -0.001, "d": -0.014}, "isotropic_a_MHz": {"HSE06": 14.2, "DD-PBE0": 13.2, "r²SCAN": 13.1, "PBEsol": 10.7}, "axial_b_MHz": {"HSE06": 0.65, "DD-PBE0": 0.6, "r²SCAN": 0.6, "PBEsol": 0.35}, "principal_values_in_HSE06_MHz": [15.5, 14.0, 13.1], "axis_of_b_in_HSE06": "0.93 -0.14 0.33", "quadrupole_coupling_eQVzz/h_MHz": {"HSE06": 32.3, "DD-PBE0": 32.3, "r²SCAN": 32.5, "PBEsol": 32.7}, "η_in_HSE06": 0.12}, {"nucleus": "¹⁷⁷Hf", "count": 1, "place_Å": "-2.81 0.24 -2.18", "from_the_nearest_atom_with_the_most_spin_Å": 2.11, "neighbours": "7 O at 2.05 to 2.27 Å", "spin_on_each_atom": {"HSE06": -0.008, "DD-PBE0": -0.007, "r²SCAN": -0.008, "PBEsol": -0.006}, "spin_in_its_sphere_in_HSE06": {"d": -0.008}, "isotropic_a_MHz": {"HSE06": -13.8, "DD-PBE0": -13.1, "r²SCAN": -13.4, "PBEsol": -10.8}, "axial_b_MHz": {"HSE06": -0.39, "DD-PBE0": -0.35, "r²SCAN": -0.31, "PBEsol": -0.16}, "principal_values_in_HSE06_MHz": [-14.6, -13.8, -13.2], "axis_of_b_in_HSE06": "0.53 -0.57 0.63"}, {"nucleus": "¹⁷O", "count": 1, "place_Å": "0.14 -1.05 -0.32", "from_the_nearest_atom_with_the_most_spin_Å": 2.76, "neighbours": "1 H at 0.98 Å, 1 Al at 1.93 Å, 1 Hf at 2.37 Å and 1 Zr at 2.61 Å", "spin_on_each_atom": {"HSE06": 0.017, "DD-PBE0": 0.018, "r²SCAN": 0.021, "PBEsol": 0.025}, "spin_in_its_sphere_in_HSE06": {"s": 0.001, "p": 0.016}, "isotropic_a_MHz": {"HSE06": -5.78, "DD-PBE0": -5.46, "r²SCAN": -6.42, "PBEsol": -3.92}, "core's_part_of_a_in_HSE06_MHz": 2.7, "axial_b_MHz": {"HSE06": -3.58, "DD-PBE0": -3.66, "r²SCAN": -4.2, "PBEsol": -4.55}, "principal_values_in_HSE06_MHz": [-12.9, -2.23, -2.17], "axis_of_b_in_HSE06": "0.97 -0.16 0.16", "quadrupole_coupling_eQVzz/h_MHz": {"HSE06": -4.99, "DD-PBE0": -4.96, "r²SCAN": -5.06, "PBEsol": -4.45}, "η_in_HSE06": 0.89}, {"nucleus": "¹⁷O", "count": 1, "place_Å": "-1.43 1.36 -0.78", "from_the_nearest_atom_with_the_most_spin_Å": 2.53, "neighbours": "1 Al at 1.97 Å, 2 Hf at 2.16 to 2.27 Å and 1 Zr at 2.39 Å", "spin_on_each_atom": {"HSE06": 0.019, "DD-PBE0": 0.021, "r²SCAN": 0.025, "PBEsol": 0.031}, "spin_in_its_sphere_in_HSE06": {"s": 0.001, "p": 0.017}, "isotropic_a_MHz": {"HSE06": -3.87, "DD-PBE0": -3.73, "r²SCAN": -4.89, "PBEsol": -3.21}, "core's_part_of_a_in_HSE06_MHz": 2.85, "axial_b_MHz": {"HSE06": -3.72, "DD-PBE0": -3.9, "r²SCAN": -4.59, "PBEsol": -5.22}, "principal_values_in_HSE06_MHz": [-11.3, -0.16, -0.12], "axis_of_b_in_HSE06": "0.31 0.95 -0.02", "quadrupole_coupling_eQVzz/h_MHz": {"HSE06": -1.32, "DD-PBE0": -1.3, "r²SCAN": -1.23, "PBEsol": -1.07}, "η_in_HSE06": 0.07}], "agreement_between_methods": {"about": "Each is against HSE06. The overlap is 1 − Σ|s − s′|/Σ(|s| + |s′|) over all atoms, and is 1 where their spins are the same. The counts and the mean are over the shells above that have a principal value of 5 MHz or more in HSE06, and the mean is of the changes' sizes, in the principal value whose axis lies nearest to that of HSE06's largest. DD-PBE0 has nearly HSE06's share of exact exchange in this host, so their agreement is little test.", "DD-PBE0": {"overlap_of_the_atoms'_spins": 0.98, "shells_with_the_same_sign_of_a": "7 of 7", "same_strongest_shell": true, "mean_change_in_the_largest_principal_value_percent": 4}, "r²SCAN": {"overlap_of_the_atoms'_spins": 0.95, "shells_with_the_same_sign_of_a": "7 of 7", "same_strongest_shell": true, "mean_change_in_the_largest_principal_value_percent": 10}, "PBEsol": {"overlap_of_the_atoms'_spins": 0.88, "shells_with_the_same_sign_of_a": "7 of 7", "same_strongest_shell": true, "mean_change_in_the_largest_principal_value_percent": 20}}, "host_crystal": {"space_group": "Pc", "primitive_cell_Å": ["0.0000 5.0511 0.0000", "-0.0077 0.0000 5.0781", "5.2654 0.0000 -0.0080"], "supercell_matrix": [[-2, 1, -1], [1, -2, -1], [-1, -2, 1]], "nearest_image_Å": 12.5}, "run_times": ["a rough start in PBEsol or PBEsol+U, an HSE06 relaxation, and the couplings in HSE06 and then in the three other methods, in VASP (145 atoms): 9,905 s on 16 vCPUs (AMD EPYC)."]}